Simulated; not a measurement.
{"formula": "La8RhPt2", "space_group": "C2/m", "property": "electric field gradients and quadrupole couplings", "method": {"name": "r²SCAN", "program": "dft", "known_error": "These runs use the DFT code's usual PAW data, as the ground state did."}, "notes": ["The gradients are for atoms at rest. Vzz is the tensor's principal value of largest size. A coupling is the size of eQVzz/h, for the isotope's tabulated quadrupole moment Q (Stone, IAEA, INDC(NDS)-0833, 2021). A site's number counts its element's sites in the structure's order.", "Spin–orbit coupling is left out, which can move the gradients at and beside Pt. In our tests it moved some heavy elements' by next to nothing, and Bi's in Bi₂Se₃ by over half.", "We haven't compared a gradient at Pt with measurement, so the known error doesn't cover it.", "The gradients are those of the magnetic state, whose order, uneven filling of the orbitals or slight distortion can give a site a gradient or an asymmetry that the structure's symmetry forbids. Where it makes a site's atoms differ, the largest is given. An NQR line leaves out the hyperfine field of that order, which would split it."], "caution": "Some of these results are doubtful; see the notes after them.", "values": {"sites": {"La1": {"Vzz_1e21_V_per_m2": 9.87, "asymmetry": 0.34, "isotope": "139La", "quadrupole_coupling_size_MHz": 49.2, "highest_NQR_line_MHz": 10.4}, "La2": {"Vzz_1e21_V_per_m2": 1.06, "asymmetry": 0.43, "isotope": "139La", "quadrupole_coupling_size_MHz": 5.26, "highest_NQR_line_MHz": 1.1}, "La3": {"Vzz_1e21_V_per_m2": 6.66, "asymmetry": 0.27, "isotope": "139La", "quadrupole_coupling_size_MHz": 33.2, "highest_NQR_line_MHz": 7.06}, "La4": {"Vzz_1e21_V_per_m2": -5.88, "asymmetry": 0.64, "isotope": "139La", "quadrupole_coupling_size_MHz": 29.3, "highest_NQR_line_MHz": 6.01}, "Rh": {"Vzz_1e21_V_per_m2": -6.99, "asymmetry": 0.54}, "Pt": {"Vzz_1e21_V_per_m2": 21.5, "asymmetry": 0.41, "Vzz_axis": "along b"}}}, "structure": {"cell": {"a": 19.239, "b": 4.034, "c": 9.284, "beta": 93.92}, "sites": [["La", "4i", 0.095, 0, 0.5326], ["La", "4i", 0.1546, 0, 0.9737], ["La", "4i", 0.275, 0, 0.666], ["La", "4i", 0.4933, 0, 0.7915], ["Rh", "2a", 0, 0, 0], ["Pt", "4i", 0.3349, 0, 0.263]], "relaxed_in": "r²SCAN", "starting_structure": "a calculated one from the Alexandria database"}, "ground_state": {"method": "r²SCAN", "program": "dft", "energy_above_hull_meV_per_atom": 42, "magnetic_order": "ferromagnetic", "kind_of_order_is_decided_in_this_method": false}, "notes_on_the_results": {"notes": ["The gradient at Pt is what is left of large parts that cancel.", "At La1, La2, La3, La4 and Rh, a coarser mesh of k-points may change the gradient by up to a quarter, or by 0.04 × 10²¹ V/m² where it is small.", "The remaining notes are on the crystal's structure and ground state.", "The magnetic order is undecided, since the lowest states are too close to rank with confidence. DFT often gives a metal weak moments that the real one lacks, so this one's may not be real."]}, "run_times": {"this_property": ["r²SCAN single point with electric field gradients (11 atoms, 576 k-points, spin-polarised): 7.9 min on 16 vCPUs (Intel Xeon).", "r²SCAN single point with electric field gradients on a coarser k-mesh as a check (11 atoms, 240 k-points, spin-polarised): 2.0 min on 16 vCPUs (Intel Xeon).", "Together these used 2.6 vCPU-hours."]}}